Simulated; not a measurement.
{"formula": "Ti4CP2N", "space_group": "P-3m1", "property": "orbital make-up of the electronic states", "method": {"name": "r²SCAN, with Löwdin's projections of the states", "program": "our DFT code", "known_error": "In our tests on 61 crystals, our DFT code and VASP agreed within 0.05 eV on a centre and 1 point on a share nine times in ten, but another choice of orbitals often changes a share by 10 to 60% of itself, and typically moves a centre by 0.1 eV, or by 0.3 for an early metal's d and 0.7 for a metal's p."}, "notes": ["Our DFT code projects the states on free atoms' orbitals, made orthogonal by Löwdin's method, and our own script averages over energy, so counts and shares are approximate.", "A shell's centre is the mean energy of the middle 80% of its filled states, over all its element's atoms, and its marks are the means around their 10% and 90% points. Its count includes its share of the bonds, so a formally empty shell has one too.", "What a shell has below the lowest energy that is counted, as in the 2s bands of N, O and F, is left out, so its count can be short.", "Energies are from the Fermi level, and states are counted down to −12 eV. A shell may have gaps between its marks, so its centre is a mean and needn't be a level. Weight in a distant band can pull a mark far out, and the centre too.", "Densities of states are of both spins, and are converged to about 5%, except beside narrow peaks and in dips. Those at the Fermi level are averaged over about 0.1 eV, so beside a steep edge they take in its tail.", "The rest of the states lies in shells that aren't named, such as most elements' outer s, or in no orbital, as between the atoms. Most metals' empty p shells aren't projected on, so their neighbours' counts and shares take in part of that weight."], "structure": {"cell": {"a": 3.174, "c": 11.339}, "sites": [["Ti", "2d", "1/3", "2/3", 0.1021], ["Ti", "2d", "1/3", "2/3", 0.4012], ["C", "1a", 0, 0, 0], ["P", "2d", "1/3", "2/3", 0.747], ["N", "1b", 0, 0, 0.5]], "relaxed_in": "r²SCAN", "starting_structure": "a calculated one from the Open Quantum Materials Database"}, "values": {"filled_shells": {"Ti 3d": {"electrons_per_atom": 2.8, "centre_eV": -2.77, "lower_mark_eV": -6.9, "upper_mark_eV": -0.3}, "C 2p": {"electrons_per_atom": 3.4, "centre_eV": -3.24, "lower_mark_eV": -4.8, "upper_mark_eV": -2.3}, "P 3p": {"electrons_per_atom": 3.8, "centre_eV": -3.45, "lower_mark_eV": -5.7, "upper_mark_eV": -1.1}, "N 2p": {"electrons_per_atom": 4.2, "centre_eV": -5.13, "lower_mark_eV": -6.3, "upper_mark_eV": -3.8}}, "states_at_the_fermi_level_per_eV_per_atom": 0.43, "mean_states_per_eV_per_atom_in_ranges_from_the_fermi_level": {"−1.5 to 0 eV": 0.41, "−0.3 to 0 eV": 0.53, "0 to 0.3 eV": 0.32, "0 to 1.5 eV": 0.38}, "shares_at_the_fermi_level_percent": {"Ti 3d": 84, "P 3p": 8, "C 2p": 2, "N 2p": 1, "the rest": 4}, "states_at_the_fermi_level_per_eV_per_atom_of_its_element": {"Ti 3d": 0.73, "C 2p": 0.067, "P 3p": 0.14, "N 2p": 0.05}}, "ground_state": {"method": "r²SCAN", "program": "our DFT code", "energy_above_hull_meV_per_atom": 60, "magnetic_order": "none"}, "notes_on_the_results": {"notes": ["Within 1.5 eV of the Fermi level the density of states, per eV and atom and averaged over about 0.1 eV, is highest (0.76) at the upper end of that range. Within 1.5 eV of the Fermi level it is lowest (0.16) at +0.40 eV."]}, "run_times": {"this_property": ["Our DFT code, r²SCAN single point with density of states (8 atoms, 507 k-points, 3,456-point k-mesh for the density of states): 8 s on 16 vCPUs (AMD EPYC)."]}}